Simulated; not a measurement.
{"formula": "Mo3RhB3", "space_group": "Cmcm", "property": "optical response and colour of a metal", "method": {"name": "r²SCAN", "program": "dft", "known_error": "In our tests on 21 metals, its reflectance near 633 nm missed the measured one by 4 percentage points in the median, but by 19 to 28 in copper, TiN and AuAl₂, and in an earlier test by 38 in VN."}, "notes": ["The spectrum is that of independent particles, without local fields or spin–orbit coupling. The free electrons' damping isn't calculated, but taken as 0.1 eV. The transitions between bands are smeared by 0.1 eV, and their lifetimes, which would smooth peaks and dips, are left out.", "A reflectance is a flat surface's at normal incidence, and the colour is that of its mirror reflection in daylight. They and ε are means over polarisations. The film is free-standing and has that mean ε, and the sunlight is AM1.5G. The sphere is far smaller than the wavelength, and a value for a range is a mean over photon energy.", "The lowest plasmon is taken as the first energy at which ε₁ rises through zero with an ε₂ under 2, or under 5 if that zero is sharp."], "values": {"unscreened_plasma_energy_of_free_electrons_eV": 3.51, "least_unscreened_plasma_energy_over_polarisations_eV": 2.99, "polarisation_of_plasmon_and_onset": "along c", "lowest_plasmon_eV": null, "interband_onset_eV": null, "reflectance_percent": {"450 nm": 55, "550 nm": 59, "633 nm": 63, "650 nm": 64}, "permittivity_at_633_nm": {"ε1": -3.9, "ε2": 31}, "interband_ε2": {"0.5 eV": 87, "0.75 eV": 64, "1 eV": 54, "1.25 eV": 45, "1.5 eV": 41, "2 eV": 30, "3 eV": 18, "5 eV": 12}, "plasmonic_quality_−ε1/ε2_at_633_nm": 0.13, "colour_CIELAB": {"L*": 82, "a*": 2, "b*": 5, "C*": 5}, "sunlight_absorbed_by_an_opaque_piece_percent": 37, "daylight_through_a_10_nm_film_percent": 17, "width_of_hyperbolic_range_eV": 0.0, "absorption_of_a_small_sphere_in_water_um2_per_um3": {"400 to 700 nm": 12, "700 to 1350 nm": 3.2}, "mean_interband_ε2_from_800_to_2500_nm": 56}, "structure": {"cell": {"a": 3.185, "b": 8.633, "c": 11.091}, "sites": [["Mo", "4c", 0, 0.0009, 0.25], ["Mo", "8f", 0, 0.2857, 0.1141], ["Rh", "4a", 0, 0, 0], ["B", "4c", 0, 0.7085, 0.25], ["B", "8f", 0, 0.4066, 0.6112]], "relaxed_in": "r²SCAN", "starting_structure": "a guess, made by putting other elements into another crystal's structure, and relaxing or resizing it with learned potentials"}, "ground_state": {"method": "r²SCAN", "program": "dft", "energy_above_hull_meV_per_atom": 29, "magnetic_order": "none"}, "notes_on_the_results": {"notes": ["The free electrons' plasma energy is 3.51 eV (3.2 along a, 3.0 along b and 4.2 along c). The plasmon is given for light polarised along c, where the crystal conducts best. That polarisation's ε₁ first rises through zero at 2.79 eV, but with an ε₂ of 15 that is too damped to count as a plasmon. That polarisation has no plasmon up to 24 eV.", "For light polarised along c, the ε₂ of the transitions between bands is already over 1 at 0.3 eV, the lowest energy that is looked at, so no onset is given.", "At 633 nm, by axis, ε is 1.9 + 37i along a, −4.3 + 30i along b and −9.4 + 26i along c. Depending on the polarisation, it reflects 62% along a, 63% along b and 65% along c, a contrast of 3 points.", "The absorption of a small sphere of it in water has no strong, clear peak between 0.5 and 5 eV, but rises to 43 μm² per μm³ by 5 eV. The sphere's plasmon needs ε₁ near −3.5 and a small ε₂.", "From 0.46 eV to 2.56 eV, ε₁ is negative for one polarisation and positive for another, and that is the widest of several such stretches. But to count as hyperbolic it has to be larger in size than ε₂ in both, and no such range is 0.05 eV wide. Within that stretch it comes nearest at 1.00 eV, where ε is 12 + 47i along a, 6.5 + 61i along b and −14 + 56i along c."]}, "run_times": {"this_property": ["r²SCAN single point with independent-particle optics (14 atoms, 450 k-points, 225-point k-mesh for the optics, 161 bands, k·p interpolation between the k-points): 2.3 min on 4 vCPUs (AMD EPYC)."]}}